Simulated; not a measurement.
{"formula": "BaAgP3O9", "space_group": "P2_12_12_1", "property": "point defect", "of": {"defect": "interstitial H"}, "method": {"name": "HSE06 supercell at one k-point, with the atoms held where r²SCAN left them after a search in PBEsol, and corrected for its size", "program": "VASP 6.6.1, with our DFT code for the band gap and the permittivities, and pydefect 0.10.1 for the correction", "known_error": "Hydrogen's levels were 0.09 eV from measured ones on average in eight semiconductors, though in wide gaps it came out deep where a shallow state is also seen."}, "notes": ["Charges from +1 to −1 were calculated, in a supercell of 112 atoms whose images lie 11.8 Å apart. There, at one mean-value k-point, away from Γ, VASP relaxed twelve defect structures with PBEsol, and then, with r²SCAN, the best at each charge that the defect held. A relaxation stops, often at its first step in the second functional, once it is predicted to gain under 4 meV more in the first or 8 meV in the second, and that gain is counted. One that runs out of steps may have up to 50 meV left. The size correction (after Kumagai and Oba) uses a static permittivity of 6.3 to 7.2 by axis.", "Only its likeliest places were calculated, so a lower one may have been missed. Only the nearest neighbours are listed, so longer bonds may be left out.", "The remaining notes are on the crystal's structure and ground state.", "r²SCAN puts Cu's and Ag's filled d levels too high, so such a compound's gap is typically 0.8 to 1.5 eV too narrow, and can close."], "caution": "Some of these results are doubtful; see the notes after them.", "values": {"host_band_gap_eV": 5.13, "stable_charges": [1, -1], "transition_levels": [{"charges": "+1/-1", "above_valence_band_eV": 3.21, "below_conduction_band_eV": 1.92}]}, "structure": {"cell": {"a": 5.91, "b": 11.113, "c": 12.358}, "sites": [["Ag", "4a", 0.1029, 0.0166, 0.3665], ["Ba", "4a", 0.0958, 0.3904, 0.4187], ["P", "4a", 0.0896, 0.2956, 0.6854], ["P", "4a", 0.1055, 0.6537, 0.6432], ["P", "4a", 0.1113, 0.9138, 0.6317], ["O", "4a", -0.0075, 0.0627, 0.9308], ["O", "4a", 0.0139, 1.001, 0.5526], ["O", "4a", 0.0837, 0.1797, 0.763], ["O", "4a", 0.0766, 0.4021, 0.7732], ["O", "4a", 0.1062, 0.7815, 0.5806], ["O", "4a", 0.1154, 0.7979, 0.886], ["O", "4a", 0.1633, 0.0587, 0.1796], ["O", "4a", 0.1733, 0.3673, 0.1978], ["O", "4a", 0.1886, 0.6994, 0.1287]], "relaxed_in": "r²SCAN", "starting_structure": "a measured one from the Crystallography Open Database"}, "ground_state": {"method": "r²SCAN", "program": "our DFT code", "energy_above_hull_meV_per_atom": 0, "magnetic_order": "none"}, "notes_on_the_results": {"notes": ["VASP then ran HSE06 on four of the defect's structures and on the perfect cell, with the atoms held. Those are the states that were stable in r²SCAN or might become so, and the hybrid hasn't tested any other charge. The valence-band top is the perfect cell's highest level, moved by r²SCAN's step from its k-point to the true top, and the gap of 5.1 eV is HSE06's by our DFT code.", "As the Fermi level rises through the gap, the defect's charge goes from +1 to −1. (+1/−1) lies 3.21 eV above the valence-band top and 1.92 eV below the conduction-band bottom. It takes more than one electron at once (negative U), and there the charge 0 lies 1.57 eV higher.", "Counting from the valence-band top, the study from r²SCAN's energies, in the same gap, has (+1/−1) at 3.09 eV.", "At a charge of +1, it has 1 O at 1.06 Å, and 2 O atoms have moved 0.7 to 0.8 Å towards it. At a charge of −1, it has 1 P at 1.45 Å.", "HSE06 often makes so wide a gap too narrow, by a few tenths of an eV or, in the widest, by over 2 eV, so levels may lie further from one edge or both than is given, and one just inside the true gap may be missed."]}, "run_times": {"this_property": ["Our DFT code, r²SCAN single point (56 atoms, 12 k-points): 60 s on 4 vCPUs (AMD EPYC).", "Our DFT code, HSE06 single point with band energies (56 atoms, 8 k-points, bands at 1 k-point): 4.8 min on 32 vCPUs (AMD EPYC).", "Our DFT code, r²SCAN single point with band energies (56 atoms, 45 k-points, bands at 4 k-points): 41 s on 16 vCPUs (AMD EPYC).", "Our DFT code, r²SCAN DFPT Γ-point phonons, permittivity and Born charges with their ground state (56 atoms, 12 k-points, further k-points of its own for the field's response): 6.8 min on 16 vCPUs (AMD EPYC).", "pydefect, finite-size charge corrections, 18 runs: 2 to 4 s each on 4 vCPUs, summing to 48 s.", "Its runs, timed or not, include those on the perfect crystal, and the semilocal search for the defect's structures."]}}